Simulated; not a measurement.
{"formula": "Zn3Sb4O6F6", "space_group": "I-43m", "property": "dielectric response", "method": {"name": "r²SCAN perturbation theory, at 0 K", "program": "dft", "known_error": "In our tests against measurements, in r²SCAN, electronic permittivities of main-group and closed-shell compounds were typically 4% too high (65 crystals)."}, "notes": ["The indices and the reflectance, at normal incidence, hold well below the gap and above the vibrations, and the polarisability is by Clausius and Mossotti's relation.", "Tensors have x along a and y in the plane of a and b, and a Born tensor is that of the atom at its site's listed position, with a row for each direction of the field.", "The listed frequencies are harmonic, at Γ and transverse, with each degenerate set given once, and a negative one is imaginary. Stability away from Γ wasn't calculated.", "The values leave out spin–orbit coupling.", "The remaining notes are on the crystal's structure and ground state.", "The gap in r²SCAN is typically 20 to 30% too narrow, by our tests."], "caution": "Some of these results are doubtful; see the notes after them.", "values": {"static_permittivity": null, "electronic_permittivity": 3.48, "ionic_permittivity": null, "refractive_index": 1.86, "principal_refractive_indices": [1.864, 1.864, 1.864], "birefringence": 0.0, "reflectance_below_the_gap": 0.091, "electronic_polarisability_Å3_per_formula_unit": 29.4, "static_permittivity_tensor": null, "electronic_permittivity_tensor": [[3.48, 0, 0], [0, 3.48, 0], [0, 0, 3.48]], "born_charges_e": [{"site": "Zn", "mean": 2.49, "tensor": [[2.93, 0, 0], [0, 2.27, 0], [0, 0, 2.27]]}, {"site": "Sb", "mean": 3.23, "tensor": [[3.23, -0.15, -0.15], [-0.15, 3.23, -0.15], [-0.15, -0.15, 3.23]]}, {"site": "O", "mean": -1.92, "tensor": [[-1.72, 0, 0], [0, -2.02, -1.13], [0, -1.13, -2.02]]}, {"site": "F", "mean": -1.47, "tensor": [[-1.77, 0, 0], [0, -1.32, 0.14], [0, -0.14, -1.32]]}], "infrared_active_frequencies_cm-1": [94, 140, 147, 177, 239, 297, 399, 480, 718], "permittivity_that_each_adds": null, "other_optical_frequencies_cm-1": [-40, 100, 131, 180, 197, 242, 250, 290, 330, 517, 550, 582], "highest_polar_longitudinal_frequency_cm-1": 770}, "structure": {"cell": {"a": 8.166}, "sites": [["Zn", "6b", 0, 0.5, 0.5], ["Sb", "8c", 0.1608, 0.1608, 0.1608], ["O", "12e", 0.2498, 0, 0], ["F", "12d", 0.25, 0.5, 0]], "relaxed_in": "r²SCAN", "starting_structure": "a measured one from the Crystallography Open Database"}, "ground_state": {"method": "r²SCAN", "program": "dft", "energy_above_hull_meV_per_atom": 0, "magnetic_order": "none"}, "notes_on_the_results": {"notes": ["The static permittivity is too unsure to count as a result. A vibration at Γ is imaginary, at 40i cm⁻¹, so in r²SCAN the crystal would distort, unless zero-point motion or heat holds it. The ions' response holds only at a minimum. Moving the atoms along the vibration at 40i cm⁻¹ would lower the space group to I-4, R3 or Cm, or further, depending on how its components are combined. As calculated, the static permittivity would be 15.0.", "The lowest optical vibration's kinetic energy is 57% F, 29% Sb and 13% O, and the highest one's 93% O."]}, "run_times": {"this_property": ["r²SCAN DFPT Γ-point phonons, permittivity and Born charges with their ground state (19 atoms, 32 k-points, 128-point k-mesh for the field's response in a reduced basis): 4.2 min on 16 vCPUs (Intel Xeon)."]}}